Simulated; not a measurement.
{"material": "ZrNi₃ on AlP(001)", "family": "metallic compounds on III–V and II–VI semiconductors", "design": {"semiconductor": "AlP", "face": "(001)", "contact": "ZrNi3"}, "name": "ZrNi₃ on AlP(001)", "semiconductor": "AlP", "semiconductor_face": "(001)", "contact": "ZrNi3", "contact_structure": "relaxed from COD 1523228", "contact_space_group": "P6_3/mmc", "spin": "none, so any magnetic order is left out", "terminating_element": null, "segregated_element": null, "method": "Periodic cells of alternating semiconductor and contact, each with two interfaces and its own orientation of the contact, which takes the strain. The learned potential PET-MAD chose each cell's endings and arrangement. Our DFT code then relaxed all but the semiconductor's middle in r²SCAN (PAW, 480 eV). A barrier joins r²SCAN's Fermi level to the bulk's HSE06 band edges through the electrostatic potential in that middle, with spin–orbit coupling in the valence edge. It and the interface energy are means of the cell's two interfaces. The interface energy is against the bulk semiconductor and the strained contact, whose strain energy is the learned potential's, at the chemical potentials given, which are in the middle of any range that is left free, and against the pure element for any added atoms. That with no reservoir has each cell at the potentials that favour it least, of those that the two crystals allow. A relaxation has settled once its forces are under 0.12 eV/Å and the next step promises under 0.03 eV, or once they are under 0.35 eV/Å and two steps have gained under 0.03 eV.", "check_against_measurements": {"summary": "This method failed its comparison with measurements on such contacts. Against 47 published barriers of cleanly laid contacts on III–V crystals, nearly all pure metals and two on an antimony-covered face, it was 0.30 eV off (root mean square), and 0.19 eV too low on average. The difference between two contacts on one crystal was 0.22 eV off, which is worse than the 0.17 eV of predicting none, though the difference between two semiconductors under one metal did beat that. These compounds, the ordered alloys and interface energies are unchecked. So these values are this method's, and aren't known to be a real contact's.", "properties": {}}, "notes": ["every interface is clean and at 0 K; the search lets the outer 3 to 4 Å of each crystal mix, which for a reactive metal can take up most or all of the contact, as that may be only 11 Å thick", "the search is short and can miss the lowest arrangement, and the barriers have no image lowering or band bending", "the k-mesh is shifted to leave out the zone's centre, so states at a band's very edge aren't sampled; a negative barrier means that the Fermi level lies in the band, and its size is rough", "VASP supplied the band edges' small steps from the k-mesh to the true extrema, and the spin–orbit shift"], "caution": "Some of these results are doubtful; see the notes after them.", "electron_barrier_eV": 0.52, "hole_barrier_eV": 1.73, "hse06_band_gap_eV": 2.26, "interface_energy_J_per_m2": 0.88, "interface_energy_with_no_reservoir_J_per_m2": 1.5, "values_are": "means over the cells", "cells_without_a_result": 0, "barrier_standard_error_eV": 0.11, "barrier_standard_error_is": "from the difference between a cell's two interfaces", "chemical_potentials_against_the_elements_eV": {"Al": -0.75, "P": -0.75, "Zr": -0.89, "Ni": -0.3}, "cells": [{"contact_face": "(0001)", "contact_strains_percent": [3.9, -0.1], "area_angstrom2": 74.9, "formula": "Al40Ni62P44Zr20", "electron_barrier_eV": 0.57, "hole_barrier_eV": 1.69, "interface_energy_J_per_m2": 0.92, "rough_electron_barriers_at_the_semiconductors_upper_and_lower_faces_from_the_field_in_its_middle_eV": [0.83, 0.3], "depth_of_the_deepest_atom_whose_bonding_differs_from_the_bulks_angstrom": 4.1, "k_mesh": [6, 2, 1], "largest_force_eV_per_angstrom": 0.079, "relaxation_settled": true, "thickest_mixed_layer_angstrom": 2.6, "contact_atoms": 82, "contact_atoms_over_3.6_angstrom_from_the_semiconductors": 38, "structure_from_the_learned_potential": {"lattice_angstrom": [[3.869, 3.869, 0.0], [-11.608, 7.738, 0.0], [4.985, -2.155, 36.316]], "species": ["Ni", "Ni", "Ni", "Ni", "Ni", "Zr", "Ni", "Zr", "Ni", "Zr", "Ni", "Ni", "P", "P", "Ni", "Zr", "Zr", "Ni", "P", "Ni", "Ni", "Ni", "P", "P", "Ni", "Ni", "Ni", "Al", "Al", "Al", "Al", "Zr", "Al", "P", "P", "P", "P", "P", "Al", "Al", "Al", "Al", "Al", "P", "P", "P", "P", "P", "Al", "Al", "Al", "Al", "Al", "P", "P", "P", "P", "P", "Al", "Al", "Al", "Al", "Al", "P", "P", "P", "P", "P", "Al", "Al", "Al", "Al", "Al", "P", "P", "P", "P", "P", "Al", "Al", "Al", "Al", "Al", "P", "P", "P", "P", "P", "Al", "Al", "Al", "Al", "Al", "P", "P", "P", "P", "P", "Al", "Al", "Al", "Al", "Al", "P", "Ni", "Ni", "Ni", "Zr", "Ni", "Zr", "Ni", "Ni", "Ni", "P", "Ni", "Ni", "P", "P", "Ni", "Ni", "Ni", "Ni", "Ni", "Zr", "Ni", "Ni", "Ni", "Ni", "Zr", "Zr", "Ni", "Ni", "Ni", "Ni", "Ni", "Ni", "Ni", "Ni", "Ni", "Zr", "Zr", "Zr", "Ni", "Ni", "Ni", "Ni", "Ni", "Ni", "Ni", "Ni", "Ni", "Zr", "Zr", "Zr", "Ni", "Ni", "Ni", "Ni", "Ni", "Ni", "Ni", "Ni", "Ni", "Zr", "Zr", "Zr"], "cartesian_positions_angstrom": [[-1.161, 6.03, -13.411], [1.844, 2.662, -13.483], [-9.232, 7.965, -13.389], [0.024, 0.822, -13.41], [1.301, 5.433, -13.358], [-5.949, 4.641, -13.247], [-4.716, 9.085, -13.25], [-7.251, 9.848, -13.23], [-6.449, 7.293, -13.223], [-0.611, 3.366, -13.151], [-3.983, 6.584, -13.151], [-3.294, 4.007, -13.193], [-0.018, 5.522, -11.589], [-4.129, 7.987, -11.356], [1.443, 1.497, -11.356], [2.415, 4.149, -11.356], [-8.208, 6.977, -11.234], [-2.201, 5.569, -11.255], [-4.13, 4.546, -11.182], [-5.466, 6.343, -11.075], [-2.316, 3.023, -11.0], [-6.127, 8.721, -10.975], [-8.061, 9.624, -10.484], [-0.268, 2.318, -10.212], [-6.195, 4.153, -10.271], [-10.525, 7.289, -9.764], [-0.525, 6.667, -9.634], [-0.936, 4.449, -9.433], [-6.552, 6.114, -8.946], [1.768, 1.888, -8.895], [-5.26, 9.562, -8.782], [-3.555, 5.758, -8.944], [-2.381, 2.019, -8.685], [-5.723, 3.873, -7.89], [-9.77, 7.701, -7.549], [1.898, 3.846, -7.537], [-5.653, 7.702, -7.435], [-1.99, 3.927, -7.351], [-11.652, 7.738, -6.142], [-3.697, 7.751, -6.161], [-7.734, 7.736, -6.195], [0.01, 3.872, -6.106], [-3.987, 3.855, -6.144], [0.0, 1.935, -4.788], [-7.738, 5.804, -4.788], [-7.738, 9.673, -4.788], [0.0, 5.804, -4.788], [-3.869, 5.804, -4.788], [-5.804, 9.673, -3.42], [-1.935, 5.804, -3.42], [-5.804, 5.804, -3.42], [-9.673, 9.673, -3.42], [-1.935, 1.935, -3.42], [-9.673, 7.738, -2.052], [-5.804, 3.869, -2.052], [-5.804, 7.738, -2.052], [1.935, 3.869, -2.052], [-1.935, 3.869, -2.052], [-3.869, 7.738, -0.684], [0.0, 3.869, -0.684], [-3.869, 3.869, -0.684], [-7.738, 7.738, -0.684], [0.0, 0.0, -0.684], [-7.738, 5.804, 0.684], [0.0, 5.804, 0.684], [-3.869, 5.804, 0.684], [-7.738, 9.673, 0.684], [0.0, 1.935, 0.684], [-1.935, 5.804, 2.052], [-9.673, 9.673, 2.052], [-1.935, 1.935, 2.052], [-5.804, 5.804, 2.052], [-5.804, 9.673, 2.052], [-5.804, 3.869, 3.42], [1.935, 3.869, 3.42], [-1.935, 3.869, 3.42], [-5.804, 7.738, 3.42], [-9.673, 7.738, 3.42], [0.0, 3.869, 4.788], [-7.738, 7.738, 4.788], [0.0, 0.0, 4.788], [-3.869, 3.869, 4.788], [-3.869, 7.738, 4.788], [0.018, 5.793, 6.212], [-7.805, 9.685, 6.141], [-0.007, 1.947, 6.22], [-3.836, 5.79, 6.107], [-7.72, 5.806, 6.139], [-5.844, 9.662, 7.416], [-5.74, 5.772, 7.456], [-1.966, 5.798, 7.53], [1.933, 2.005, 7.612], [-1.927, 1.913, 7.637], [-9.67, 7.701, 8.788], [-5.72, 7.722, 8.726], [-1.976, 7.748, 8.878], [-1.978, 3.904, 8.969], [1.964, 3.896, 9.164], [-7.656, 7.363, 9.998], [-3.947, 3.209, 10.073], [-3.925, 8.165, 10.195], [-0.133, 4.313, 10.407], [-11.327, 7.919, 10.442], [-7.812, 9.402, 11.154], [-5.625, 4.092, 11.479], [-7.329, 5.937, 11.797], [-0.245, 6.05, 12.148], [1.987, 3.238, 12.37], [-6.39, 8.134, 12.371], [-2.824, 4.94, 12.282], [0.077, 1.323, 12.564], [-8.965, 8.277, 12.574], [-3.959, 7.532, 12.473], [-2.017, 2.145, 12.645], [-6.912, 10.649, 12.625], [-0.532, 3.737, 12.678], [-5.345, 5.96, 12.594], [-5.014, 9.688, 13.186], [-6.857, 6.354, 14.317], [1.079, 4.605, 14.504], [-3.314, 3.167, 14.431], [1.628, 1.802, 14.598], [-1.332, 5.195, 14.509], [-2.021, 7.652, 14.33], [-4.055, 5.805, 14.466], [3.64, 3.857, 14.673], [-9.438, 7.18, 14.74], [-4.885, 8.114, 14.652], [-7.419, 9.013, 14.741], [-0.767, 2.583, 14.98], [0.324, 1.318, 16.825], [-6.191, 7.748, 16.667], [-1.015, 6.623, 16.587], [-2.55, 2.082, 16.751], [-8.962, 8.491, 16.773], [-3.74, 7.182, 16.594], [-0.371, 4.299, 16.776], [-6.869, 10.595, 16.776], [-5.563, 5.412, 16.526], [-2.992, 4.688, 16.667], [2.127, 3.392, 16.779], [-8.176, 5.905, 16.736], [-4.155, 5.791, 18.739], [0.97, 4.564, 18.874], [-9.343, 7.129, 18.824], [-3.523, 3.068, 18.824], [1.658, 1.763, 18.871], [-4.79, 8.142, 18.742], [-1.412, 5.18, 18.841], [3.762, 3.874, 18.879], [-6.514, 6.42, 18.742], [-0.903, 2.563, 18.863], [-7.325, 8.974, 18.816], [-2.167, 7.689, 18.738], [0.313, 1.389, 20.962], [-6.182, 7.819, 20.865], [-1.062, 6.545, 20.963], [-2.552, 2.029, 20.987], [-8.894, 8.53, 20.972], [-3.766, 7.178, 20.846], [-0.401, 4.147, 21.008], [-6.805, 10.566, 20.931], [-5.559, 5.391, 20.849], [-3.013, 4.648, 20.922], [2.158, 3.372, 20.925], [-8.148, 5.933, 20.79]]}, "structure_relaxed_in_r2scan": {"lattice_angstrom": [[3.869, 3.869, 0.0], [-11.608, 7.738, 0.0], [4.973, -2.148, 36.327]], "species": ["Ni", "Ni", "Ni", "Ni", "Ni", "Zr", "Ni", "Zr", "Ni", "Zr", "Ni", "Ni", "P", "P", "Ni", "Zr", "Zr", "Ni", "P", "Ni", "Ni", "Ni", "P", "P", "Ni", "Ni", "Ni", "Al", "Al", "Al", "Al", "Zr", "Al", "P", "P", "P", "P", "P", "Al", "Al", "Al", "Al", "Al", "P", "P", "P", "P", "P", "Al", "Al", "Al", "Al", "Al", "P", "P", "P", "P", "P", "Al", "Al", "Al", "Al", "Al", "P", "P", "P", "P", "P", "Al", "Al", "Al", "Al", "Al", "P", "P", "P", "P", "P", "Al", "Al", "Al", "Al", "Al", "P", "P", "P", "P", "P", "Al", "Al", "Al", "Al", "Al", "P", "P", "P", "P", "P", "Al", "Al", "Al", "Al", "Al", "P", "Ni", "Ni", "Ni", "Zr", "Ni", "Zr", "Ni", "Ni", "Ni", "P", "Ni", "Ni", "P", "P", "Ni", "Ni", "Ni", "Ni", "Ni", "Zr", "Ni", "Ni", "Ni", "Ni", "Zr", "Zr", "Ni", "Ni", "Ni", "Ni", "Ni", "Ni", "Ni", "Ni", "Ni", "Zr", "Zr", "Zr", "Ni", "Ni", "Ni", "Ni", "Ni", "Ni", "Ni", "Ni", "Ni", "Zr", "Zr", "Zr", "Ni", "Ni", "Ni", "Ni", "Ni", "Ni", "Ni", "Ni", "Ni", "Zr", "Zr", "Zr"], "cartesian_positions_angstrom": [[-1.189, 6.018, -13.398], [1.867, 2.697, -13.478], [-9.213, 7.953, -13.395], [-0.007, 0.805, -13.4], [1.299, 5.396, -13.383], [-5.93, 4.668, -13.238], [-4.698, 9.116, -13.26], [-7.241, 9.878, -13.198], [-6.466, 7.305, -13.242], [-0.61, 3.328, -13.111], [-3.951, 6.615, -13.149], [-3.281, 3.991, -13.196], [-0.019, 5.503, -11.602], [-4.108, 8.011, -11.338], [1.47, 1.466, -11.355], [2.34, 4.151, -11.288], [-8.209, 6.996, -11.221], [-2.21, 5.572, -11.217], [-4.135, 4.501, -11.19], [-5.436, 6.36, -11.071], [-2.365, 3.004, -10.956], [-6.106, 8.729, -10.97], [-8.042, 9.646, -10.517], [-0.258, 2.312, -10.251], [-6.172, 4.191, -10.252], [-10.532, 7.274, -9.737], [-0.566, 6.675, -9.544], [-0.908, 4.433, -9.476], [-6.54, 6.156, -8.943], [1.802, 1.849, -8.917], [-5.261, 9.538, -8.791], [-3.543, 5.736, -8.966], [-2.381, 2.017, -8.664], [-5.73, 3.893, -7.904], [-9.76, 7.699, -7.541], [1.899, 3.818, -7.562], [-5.673, 7.711, -7.399], [-1.991, 3.926, -7.361], [-11.651, 7.734, -6.153], [-3.693, 7.74, -6.168], [-7.743, 7.743, -6.187], [0.009, 3.87, -6.118], [-4.0, 3.867, -6.163], [0.0, 1.935, -4.788], [-7.738, 5.804, -4.788], [-7.738, 9.673, -4.788], [0.0, 5.804, -4.788], [-3.869, 5.804, -4.788], [-5.804, 9.673, -3.42], [-1.935, 5.804, -3.42], [-5.804, 5.804, -3.42], [-9.673, 9.673, -3.42], [-1.935, 1.935, -3.42], [-9.673, 7.738, -2.052], [-5.804, 3.869, -2.052], [-5.804, 7.738, -2.052], [1.935, 3.869, -2.052], [-1.935, 3.869, -2.052], [-3.869, 7.738, -0.684], [0.0, 3.869, -0.684], [-3.869, 3.869, -0.684], [-7.738, 7.738, -0.684], [0.0, 0.0, -0.684], [-7.738, 5.804, 0.684], [0.0, 5.804, 0.684], [-3.869, 5.804, 0.684], [-7.738, 9.673, 0.684], [0.0, 1.935, 0.684], [-1.935, 5.804, 2.052], [-9.673, 9.673, 2.052], [-1.935, 1.935, 2.052], [-5.804, 5.804, 2.052], [-5.804, 9.673, 2.052], [-5.804, 3.869, 3.42], [1.935, 3.869, 3.42], [-1.935, 3.869, 3.42], [-5.804, 7.738, 3.42], [-9.673, 7.738, 3.42], [0.0, 3.869, 4.788], [-7.738, 7.738, 4.788], [0.0, 0.0, 4.788], [-3.869, 3.869, 4.788], [-3.869, 7.738, 4.788], [0.02, 5.795, 6.196], [-7.802, 9.683, 6.136], [-0.007, 1.947, 6.21], [-3.84, 5.791, 6.093], [-7.725, 5.808, 6.134], [-5.847, 9.66, 7.429], [-5.742, 5.788, 7.449], [-1.968, 5.794, 7.509], [1.933, 2.01, 7.612], [-1.929, 1.914, 7.632], [-9.67, 7.707, 8.783], [-5.711, 7.722, 8.75], [-1.976, 7.748, 8.82], [-1.976, 3.91, 8.959], [1.95, 3.904, 9.154], [-7.664, 7.378, 10.013], [-3.968, 3.291, 10.082], [-3.881, 8.116, 10.2], [-0.135, 4.303, 10.402], [-11.334, 7.925, 10.428], [-7.861, 9.433, 11.104], [-5.626, 4.076, 11.576], [-7.312, 5.95, 11.813], [-0.226, 6.065, 12.111], [1.983, 3.26, 12.34], [-6.406, 8.163, 12.394], [-2.819, 4.978, 12.286], [0.105, 1.32, 12.546], [-8.92, 8.232, 12.572], [-3.971, 7.557, 12.485], [-2.0, 2.177, 12.601], [-6.913, 10.616, 12.616], [-0.507, 3.762, 12.675], [-5.333, 5.978, 12.619], [-5.007, 9.702, 13.179], [-6.819, 6.36, 14.364], [1.069, 4.57, 14.54], [-3.314, 3.151, 14.47], [1.624, 1.817, 14.592], [-1.346, 5.176, 14.531], [-2.026, 7.645, 14.344], [-4.068, 5.811, 14.497], [3.621, 3.85, 14.655], [-9.448, 7.18, 14.747], [-4.887, 8.146, 14.669], [-7.442, 9.012, 14.708], [-0.784, 2.556, 14.957], [0.322, 1.308, 16.831], [-6.21, 7.766, 16.672], [-1.004, 6.607, 16.598], [-2.525, 2.064, 16.771], [-8.943, 8.494, 16.778], [-3.737, 7.191, 16.598], [-0.365, 4.268, 16.785], [-6.877, 10.559, 16.777], [-5.564, 5.411, 16.552], [-2.987, 4.682, 16.675], [2.125, 3.378, 16.76], [-8.185, 5.907, 16.741], [-4.156, 5.795, 18.743], [0.985, 4.54, 18.888], [-9.355, 7.14, 18.831], [-3.517, 3.057, 18.829], [1.659, 1.78, 18.884], [-4.793, 8.145, 18.749], [-1.401, 5.173, 18.84], [3.742, 3.865, 18.884], [-6.53, 6.42, 18.748], [-0.897, 2.556, 18.886], [-7.328, 8.972, 18.862], [-2.172, 7.688, 18.743], [0.299, 1.386, 20.978], [-6.174, 7.806, 20.893], [-1.063, 6.554, 20.968], [-2.537, 2.032, 20.992], [-8.896, 8.533, 20.984], [-3.76, 7.182, 20.86], [-0.405, 4.15, 21.021], [-6.817, 10.566, 20.942], [-5.565, 5.387, 20.854], [-3.014, 4.646, 20.917], [2.153, 3.368, 20.967], [-8.15, 5.938, 20.788]]}}, {"contact_face": "(10-10)", "contact_strains_percent": [3.9, -3.8], "area_angstrom2": 89.8, "formula": "Al48Ni62P54Zr24", "electron_barrier_eV": 0.46, "hole_barrier_eV": 1.8, "interface_energy_J_per_m2": 0.98, "rough_electron_barriers_at_the_semiconductors_upper_and_lower_faces_from_the_field_in_its_middle_eV": [0.6, 0.31], "depth_of_the_deepest_atom_whose_bonding_differs_from_the_bulks_angstrom": 4.2, "k_mesh": [6, 2, 1], "largest_force_eV_per_angstrom": 0.117, "relaxation_settled": true, "thickest_mixed_layer_angstrom": 3.1, "contact_atoms": 86, "contact_atoms_over_3.6_angstrom_from_the_semiconductors": 42, "structure_from_the_learned_potential": {"lattice_angstrom": [[3.869, 3.869, 0.0], [-11.608, 11.608, 0.0], [4.399, -6.12, 35.412]], "species": ["Ni", "Ni", "Ni", "Ni", "Ni", "Ni", "Ni", "Ni", "Ni", "Ni", "Ni", "Zr", "Zr", "Ni", "Zr", "Zr", "P", "Ni", "Zr", "Zr", "Zr", "P", "Zr", "Ni", "P", "P", "Ni", "P", "P", "Ni", "Al", "Al", "Al", "Al", "Al", "Ni", "Al", "P", "P", "P", "P", "P", "P", "Al", "Al", "Al", "Al", "Al", "Al", "P", "P", "P", "P", "P", "P", "Al", "Al", "Al", "Al", "Al", "Al", "P", "P", "P", "P", "P", "P", "Al", "Al", "Al", "Al", "Al", "Al", "P", "P", "P", "P", "P", "P", "Al", "Al", "Al", "Al", "Al", "Al", "P", "P", "P", "P", "P", "P", "Al", "Al", "Al", "Al", "Al", "Al", "P", "P", "P", "P", "P", "P", "Al", "Al", "Al", "Al", "Al", "Al", "P", "P", "P", "P", "P", "P", "Al", "Ni", "Al", "Al", "Al", "Al", "Al", "Ni", "Ni", "P", "P", "P", "P", "P", "Ni", "Ni", "Ni", "Ni", "Ni", "Zr", "Zr", "Zr", "Zr", "P", "Ni", "Zr", "Ni", "Zr", "Zr", "Zr", "Ni", "Ni", "Ni", "Ni", "Ni", "Ni", "Ni", "Ni", "Ni", "Ni", "Ni", "Ni", "Ni", "Ni", "Ni", "Ni", "Ni", "Ni", "Ni", "Ni", "Ni", "Ni", "Ni", "Zr", "Zr", "Zr", "Zr", "Zr", "Zr", "Zr", "Zr", "Ni", "Ni", "Ni", "Ni", "Ni", "Ni", "Ni", "Ni", "Ni", "Ni", "Ni", "Ni"], "cartesian_positions_angstrom": [[0.443, 2.282, -14.052], [2.534, 4.321, -14.01], [-5.384, 8.155, -13.742], [-3.17, 10.348, -13.701], [-5.968, 13.23, -13.806], [-8.187, 11.05, -13.844], [-2.467, 5.106, -13.664], [-0.398, 7.204, -13.652], [-1.848, 2.646, -13.224], [-10.636, 11.689, -13.433], [-4.732, 5.722, -12.958], [-8.367, 13.445, -13.136], [-0.019, 4.623, -13.011], [-7.642, 8.885, -12.805], [-2.964, 7.84, -12.857], [-5.631, 10.691, -12.79], [0.95, 1.84, -11.972], [-1.614, 6.091, -11.38], [-6.0, 7.378, -11.33], [-3.06, 3.523, -11.277], [2.551, 4.312, -11.31], [-3.812, 6.003, -10.765], [-9.476, 10.906, -11.479], [-1.714, 8.532, -10.644], [-7.676, 9.341, -10.476], [-3.958, 9.367, -10.571], [-0.09, 2.794, -10.405], [-7.739, 13.637, -10.318], [0.053, 4.979, -10.256], [-4.226, 11.278, -9.37], [-5.826, 9.553, -8.974], [1.797, 2.075, -8.983], [-1.889, 5.913, -9.035], [-5.798, 13.411, -8.892], [-1.724, 1.987, -8.834], [-7.57, 15.836, -9.178], [-2.329, 9.689, -8.713], [-9.656, 11.573, -7.619], [-5.8, 7.751, -7.468], [-2.016, 3.974, -7.574], [1.994, 3.892, -7.469], [-5.773, 11.507, -7.554], [-1.94, 7.724, -7.519], [-3.872, 11.607, -6.122], [-7.76, 11.611, -6.172], [-3.872, 3.882, -6.135], [-3.847, 7.72, -6.116], [0.053, -0.004, -6.138], [-0.035, 3.887, -6.174], [-7.738, 9.673, -4.788], [-7.738, 13.542, -4.788], [-3.869, 5.804, -4.788], [-3.869, 9.673, -4.788], [0.0, 1.935, -4.788], [0.0, 5.804, -4.788], [-1.935, 9.673, -3.42], [-5.804, 9.673, -3.42], [1.935, 5.804, -3.42], [-1.935, 5.804, -3.42], [-5.804, 13.542, -3.42], [-9.673, 13.542, -3.42], [-5.804, 7.738, -2.052], [-5.804, 11.608, -2.052], [-1.935, 3.869, -2.052], [-1.935, 7.738, -2.052], [-9.673, 11.608, -2.052], [1.935, 3.869, -2.052], [-3.869, 3.869, -0.684], [-3.869, 7.738, -0.684], [0.0, 0.0, -0.684], [0.0, 3.869, -0.684], [-7.738, 7.738, -0.684], [-7.738, 11.608, -0.684], [-3.869, 5.804, 0.684], [-3.869, 9.673, 0.684], [0.0, 1.935, 0.684], [0.0, 5.804, 0.684], [-7.738, 9.673, 0.684], [-7.738, 13.542, 0.684], [1.935, 5.804, 2.052], [-1.935, 5.804, 2.052], [-5.804, 13.542, 2.052], [1.935, 1.935, 2.052], [-5.804, 5.804, 2.052], [-5.804, 9.673, 2.052], [-1.935, 3.869, 3.42], [-1.935, 7.738, 3.42], [-9.673, 11.608, 3.42], [1.935, 3.869, 3.42], [-5.804, 7.738, 3.42], [-5.804, 11.608, 3.42], [0.0, 0.0, 4.788], [0.0, 3.869, 4.788], [-7.738, 7.738, 4.788], [-7.738, 11.608, 4.788], [-3.869, 3.869, 4.788], [-3.869, 7.738, 4.788], [0.021, 1.922, 6.168], [0.004, 5.796, 6.156], [-7.75, 9.68, 6.208], [-7.73, 13.545, 6.166], [-3.884, 5.801, 6.146], [-3.875, 9.688, 6.163], [-1.95, 5.776, 7.485], [-9.644, 13.511, 7.523], [1.943, 5.767, 7.506], [-5.787, 9.671, 7.546], [-9.699, 9.732, 7.57], [-5.808, 5.851, 7.517], [-1.959, 7.738, 8.8], [-5.921, 11.611, 8.892], [-1.917, 3.838, 8.856], [1.974, 3.822, 8.893], [-5.71, 7.773, 8.932], [-9.695, 11.672, 9.062], [-0.036, 7.632, 10.118], [-5.748, 13.402, 10.258], [0.023, 3.747, 10.201], [-7.797, 7.96, 10.193], [-7.742, 11.268, 10.454], [3.795, 3.983, 10.396], [-3.528, 7.793, 10.557], [-5.754, 6.868, 10.926], [-6.213, 9.358, 11.399], [-0.215, 5.757, 11.527], [-4.063, 5.425, 11.797], [-4.062, 10.014, 11.838], [-0.255, 2.088, 11.964], [-6.873, 13.872, 12.083], [-8.561, 10.33, 12.527], [-2.194, 6.517, 12.42], [0.927, 3.927, 12.488], [-2.269, 9.021, 12.544], [3.532, 3.914, 12.762], [-6.047, 11.5, 12.928], [-1.821, 4.033, 13.015], [-9.455, 13.12, 13.072], [-4.511, 7.621, 13.26], [-7.166, 8.891, 13.343], [0.189, 6.06, 13.581], [-0.983, 8.018, 14.644], [0.147, 3.079, 14.796], [-3.591, 10.588, 14.722], [2.138, 4.904, 14.756], [-6.673, 13.919, 14.78], [-2.773, 5.941, 14.848], [-8.415, 11.781, 14.881], [-5.717, 8.964, 15.024], [-8.054, 9.444, 15.424], [-10.822, 12.427, 15.539], [-2.277, 3.548, 15.497], [-9.156, 14.063, 15.601], [-6.146, 11.303, 15.553], [-3.398, 8.208, 15.64], [-5.049, 6.564, 15.64], [-0.52, 5.29, 15.626], [-6.606, 7.951, 16.997], [-9.43, 10.959, 16.971], [-0.732, 2.168, 16.97], [-3.63, 5.036, 16.969], [-4.756, 9.788, 17.02], [-7.704, 12.687, 17.022], [1.002, 3.897, 16.993], [-1.879, 6.79, 16.966], [-7.151, 10.341, 17.598], [-10.032, 13.23, 17.752], [-1.339, 4.428, 17.673], [-4.194, 7.378, 17.76], [-5.237, 12.318, 17.758], [-8.078, 15.168, 17.867], [0.613, 6.389, 17.819], [-2.24, 9.299, 17.758], [-5.74, 8.88, 19.261], [-8.638, 11.743, 19.438], [0.13, 3.088, 19.442], [-2.642, 5.9, 19.371], [-3.776, 10.774, 19.311], [-6.725, 13.676, 19.605], [2.074, 5.004, 19.538], [-0.762, 7.878, 19.448], [-6.154, 11.329, 20.123], [-8.998, 14.273, 20.324], [-0.187, 5.606, 20.359], [-3.162, 8.406, 20.004], [-8.279, 9.217, 20.138], [-11.115, 12.146, 20.318], [-2.346, 3.461, 20.304], [-5.18, 6.376, 19.996]]}, "structure_relaxed_in_r2scan": {"lattice_angstrom": [[3.869, 3.869, 0.0], [-11.608, 11.608, 0.0], [4.386, -6.126, 35.37]], "species": ["Ni", "Ni", "Ni", "Ni", "Ni", "Ni", "Ni", "Ni", "Ni", "Ni", "Ni", "Zr", "Zr", "Ni", "Zr", "Zr", "P", "Ni", "Zr", "Zr", "Zr", "P", "Zr", "Ni", "P", "P", "Ni", "P", "P", "Ni", "Al", "Al", "Al", "Al", "Al", "Ni", "Al", "P", "P", "P", "P", "P", "P", "Al", "Al", "Al", "Al", "Al", "Al", "P", "P", "P", "P", "P", "P", "Al", "Al", "Al", "Al", "Al", "Al", "P", "P", "P", "P", "P", "P", "Al", "Al", "Al", "Al", "Al", "Al", "P", "P", "P", "P", "P", "P", "Al", "Al", "Al", "Al", "Al", "Al", "P", "P", "P", "P", "P", "P", "Al", "Al", "Al", "Al", "Al", "Al", "P", "P", "P", "P", "P", "P", "Al", "Al", "Al", "Al", "Al", "Al", "P", "P", "P", "P", "P", "P", "Al", "Ni", "Al", "Al", "Al", "Al", "Al", "Ni", "Ni", "P", "P", "P", "P", "P", "Ni", "Ni", "Ni", "Ni", "Ni", "Zr", "Zr", "Zr", "Zr", "P", "Ni", "Zr", "Ni", "Zr", "Zr", "Zr", "Ni", "Ni", "Ni", "Ni", "Ni", "Ni", "Ni", "Ni", "Ni", "Ni", "Ni", "Ni", "Ni", "Ni", "Ni", "Ni", "Ni", "Ni", "Ni", "Ni", "Ni", "Ni", "Ni", "Zr", "Zr", "Zr", "Zr", "Zr", "Zr", "Zr", "Zr", "Ni", "Ni", "Ni", "Ni", "Ni", "Ni", "Ni", "Ni", "Ni", "Ni", "Ni", "Ni"], "cartesian_positions_angstrom": [[0.457, 2.289, -13.943], [2.533, 4.331, -13.935], [-5.38, 8.147, -13.757], [-3.14, 10.352, -13.75], [-5.956, 13.215, -13.812], [-8.159, 11.047, -13.828], [-2.461, 5.133, -13.67], [-0.403, 7.208, -13.656], [-1.881, 2.681, -13.234], [-10.645, 11.664, -13.432], [-4.731, 5.734, -13.0], [-8.359, 13.433, -13.114], [-0.033, 4.643, -13.004], [-7.635, 8.902, -12.772], [-2.949, 7.856, -12.898], [-5.528, 10.645, -12.795], [1.051, 1.741, -11.886], [-1.603, 6.128, -11.339], [-5.979, 7.353, -11.318], [-3.026, 3.533, -11.266], [2.568, 4.353, -11.291], [-3.769, 6.049, -10.877], [-9.491, 10.829, -11.516], [-1.673, 8.621, -10.731], [-7.693, 9.272, -10.485], [-3.96, 9.359, -10.596], [-0.038, 2.801, -10.426], [-7.756, 13.688, -10.283], [0.076, 4.989, -10.269], [-4.237, 11.229, -9.303], [-5.833, 9.536, -9.002], [1.79, 2.145, -8.976], [-1.828, 5.949, -9.036], [-5.816, 13.419, -8.873], [-1.691, 2.01, -8.851], [-7.518, 15.851, -9.161], [-2.304, 9.617, -8.737], [-9.656, 11.585, -7.622], [-5.82, 7.725, -7.505], [-2.015, 3.989, -7.592], [1.984, 3.931, -7.442], [-5.796, 11.497, -7.552], [-1.979, 7.704, -7.462], [-3.885, 11.606, -6.14], [-7.771, 11.612, -6.189], [-3.872, 3.877, -6.148], [-3.887, 7.716, -6.114], [0.056, -0.005, -6.15], [-0.039, 3.891, -6.19], [-7.738, 9.673, -4.788], [-7.738, 13.542, -4.788], [-3.869, 5.804, -4.788], [-3.869, 9.673, -4.788], [0.0, 1.935, -4.788], [0.0, 5.804, -4.788], [-1.935, 9.673, -3.42], [-5.804, 9.673, -3.42], [1.935, 5.804, -3.42], [-1.935, 5.804, -3.42], [-5.804, 13.542, -3.42], [-9.673, 13.542, -3.42], [-5.804, 7.738, -2.052], [-5.804, 11.608, -2.052], [-1.935, 3.869, -2.052], [-1.935, 7.738, -2.052], [-9.673, 11.608, -2.052], [1.935, 3.869, -2.052], [-3.869, 3.869, -0.684], [-3.869, 7.738, -0.684], [0.0, 0.0, -0.684], [0.0, 3.869, -0.684], [-7.738, 7.738, -0.684], [-7.738, 11.608, -0.684], [-3.869, 5.804, 0.684], [-3.869, 9.673, 0.684], [0.0, 1.935, 0.684], [0.0, 5.804, 0.684], [-7.738, 9.673, 0.684], [-7.738, 13.542, 0.684], [1.935, 5.804, 2.052], [-1.935, 5.804, 2.052], [-5.804, 13.542, 2.052], [1.935, 1.935, 2.052], [-5.804, 5.804, 2.052], [-5.804, 9.673, 2.052], [-1.935, 3.869, 3.42], [-1.935, 7.738, 3.42], [-9.673, 11.608, 3.42], [1.935, 3.869, 3.42], [-5.804, 7.738, 3.42], [-5.804, 11.608, 3.42], [0.0, 0.0, 4.788], [0.0, 3.869, 4.788], [-7.738, 7.738, 4.788], [-7.738, 11.608, 4.788], [-3.869, 3.869, 4.788], [-3.869, 7.738, 4.788], [0.024, 1.926, 6.16], [0.005, 5.798, 6.148], [-7.743, 9.683, 6.192], [-7.737, 13.546, 6.154], [-3.892, 5.804, 6.146], [-3.88, 9.688, 6.158], [-1.95, 5.78, 7.487], [-9.648, 13.509, 7.537], [1.947, 5.771, 7.507], [-5.791, 9.687, 7.559], [-9.703, 9.718, 7.554], [-5.82, 5.866, 7.538], [-1.961, 7.741, 8.796], [-5.886, 11.627, 8.89], [-1.906, 3.84, 8.852], [1.98, 3.837, 8.89], [-5.741, 7.804, 8.954], [-9.678, 11.649, 9.042], [-0.033, 7.638, 10.119], [-5.901, 13.41, 10.245], [0.035, 3.768, 10.212], [-7.836, 8.07, 10.306], [-7.729, 11.271, 10.441], [3.819, 3.946, 10.39], [-3.55, 7.816, 10.543], [-5.761, 6.906, 10.947], [-6.179, 9.329, 11.479], [-0.211, 5.778, 11.541], [-4.068, 5.479, 11.737], [-4.059, 10.04, 11.864], [-0.172, 2.105, 11.951], [-6.866, 13.896, 12.131], [-8.538, 10.273, 12.462], [-2.187, 6.519, 12.423], [0.939, 3.964, 12.503], [-2.269, 9.018, 12.5], [3.534, 3.947, 12.726], [-6.069, 11.514, 12.922], [-1.79, 4.032, 13.015], [-9.397, 13.119, 13.056], [-4.469, 7.609, 13.28], [-7.196, 8.858, 13.376], [0.245, 6.105, 13.582], [-1.009, 8.02, 14.644], [0.163, 3.042, 14.758], [-3.593, 10.569, 14.731], [2.149, 4.881, 14.787], [-6.661, 13.917, 14.799], [-2.8, 5.925, 14.843], [-8.419, 11.776, 14.89], [-5.713, 8.941, 15.017], [-8.04, 9.448, 15.435], [-10.81, 12.41, 15.554], [-2.29, 3.529, 15.488], [-9.154, 14.036, 15.614], [-6.166, 11.27, 15.536], [-3.419, 8.181, 15.668], [-5.066, 6.555, 15.647], [-0.538, 5.26, 15.588], [-6.591, 7.948, 17.0], [-9.422, 10.925, 16.997], [-0.729, 2.162, 16.962], [-3.648, 5.025, 16.969], [-4.768, 9.766, 17.02], [-7.683, 12.66, 17.028], [0.997, 3.881, 16.987], [-1.881, 6.779, 16.968], [-7.129, 10.326, 17.624], [-10.024, 13.221, 17.774], [-1.348, 4.425, 17.662], [-4.21, 7.368, 17.771], [-5.201, 12.284, 17.734], [-8.071, 15.152, 17.817], [0.604, 6.381, 17.773], [-2.268, 9.303, 17.74], [-5.742, 8.85, 19.292], [-8.627, 11.714, 19.433], [0.124, 3.082, 19.41], [-2.661, 5.899, 19.352], [-3.77, 10.764, 19.345], [-6.715, 13.665, 19.552], [2.073, 5.0, 19.454], [-0.768, 7.872, 19.399], [-6.146, 11.307, 20.088], [-8.996, 14.254, 20.238], [-0.193, 5.599, 20.299], [-3.183, 8.395, 19.984], [-8.261, 9.202, 20.111], [-11.117, 12.139, 20.242], [-2.35, 3.452, 20.259], [-5.2, 6.366, 19.995]]}}, {"contact_face": "(10-10)", "contact_strains_percent": [4.4, -4.3], "area_angstrom2": 89.8, "formula": "Al48Ni68P55Zr25", "electron_barrier_eV": 0.65, "hole_barrier_eV": 1.6, "interface_energy_J_per_m2": 0.8, "rough_electron_barriers_at_the_semiconductors_upper_and_lower_faces_from_the_field_in_its_middle_eV": [0.95, 0.36], "depth_of_the_deepest_atom_whose_bonding_differs_from_the_bulks_angstrom": 4.1, "k_mesh": [4, 4, 1], "largest_force_eV_per_angstrom": 0.087, "relaxation_settled": true, "thickest_mixed_layer_angstrom": 2.6, "contact_atoms": 93, "contact_atoms_over_3.6_angstrom_from_the_semiconductors": 50, "structure_from_the_learned_potential": {"lattice_angstrom": [[3.869, 7.738, 0.0], [-7.738, 7.738, 0.0], [-0.334, 4.023, 36.618]], "species": ["Ni", "Ni", "Ni", "Ni", "Ni", "Ni", "Ni", "Ni", "Ni", "Ni", "Ni", "Ni", "Zr", "Zr", "Zr", "Zr", "Ni", "Ni", "Zr", "Zr", "Zr", "Zr", "Ni", "Ni", "Ni", "Ni", "Ni", "Ni", "P", "Ni", "P", "Ni", "P", "P", "P", "P", "Zr", "Ni", "Al", "Al", "Al", "Al", "Al", "Al", "P", "P", "P", "P", "P", "P", "Al", "Al", "Al", "Al", "Al", "Al", "P", "P", "P", "P", "P", "P", "Al", "Al", "Al", "Al", "Al", "Al", "P", "P", "P", "P", "P", "P", "Al", "Al", "Al", "Al", "Al", "Al", "P", "P", "P", "P", "P", "P", "Al", "Al", "Al", "Al", "Al", "Al", "P", "P", "P", "P", "P", "P", "Al", "Al", "Al", "Al", "Al", "Al", "P", "P", "P", "P", "P", "P", "Al", "Al", "Al", "Al", "Al", "Al", "P", "P", "P", "P", "P", "P", "Al", "Al", "Al", "Al", "Al", "Al", "P", "P", "P", "P", "Ni", "Ni", "Ni", "Zr", "Ni", "Ni", "Ni", "P", "Ni", "Zr", "Zr", "P", "Zr", "Ni", "Ni", "P", "Zr", "Zr", "Ni", "Zr", "Ni", "Zr", "Ni", "Ni", "Ni", "Ni", "Ni", "Ni", "Ni", "Ni", "Ni", "Ni", "Ni", "Ni", "Ni", "Ni", "Ni", "Ni", "Ni", "Ni", "Ni", "Ni", "Ni", "Ni", "Zr", "Zr", "Zr", "Zr", "Zr", "Zr", "Zr", "Zr", "Ni", "Ni", "Ni", "Ni", "Ni", "Ni", "Ni", "Ni", "Ni", "Ni", "Ni", "Ni"], "cartesian_positions_angstrom": [[1.606, 9.017, -14.778], [-7.357, 7.952, -14.757], [-3.308, 10.953, -14.685], [-0.622, 9.844, -14.72], [-2.622, 6.062, -14.638], [-0.285, 5.115, -14.641], [-5.103, 7.083, -14.64], [-5.536, 11.865, -14.62], [-3.38, 13.356, -14.119], [-0.476, 7.52, -14.079], [-2.405, 3.631, -13.926], [-5.305, 9.483, -13.877], [-1.082, 12.195, -13.84], [1.986, 6.645, -13.813], [-0.041, 2.552, -13.739], [-2.826, 8.629, -13.641], [-3.959, 6.537, -12.511], [1.008, 4.58, -12.423], [-1.411, 5.72, -12.364], [0.662, 9.268, -12.311], [-4.169, 11.705, -12.253], [-6.399, 7.406, -12.337], [-3.495, 4.185, -11.78], [-6.14, 9.92, -11.34], [-1.816, 10.275, -11.27], [-1.321, 3.244, -11.251], [2.42, 6.953, -11.253], [-1.8, 12.76, -11.205], [-0.564, 1.213, -11.292], [-2.425, 7.824, -10.849], [-3.955, 9.513, -10.738], [0.065, 6.788, -10.472], [0.26, 4.565, -10.408], [-3.737, 6.042, -10.392], [-3.718, 13.51, -10.308], [-0.4, 8.855, -10.004], [0.025, 11.327, -9.426], [-7.32, 8.054, -9.552], [-1.67, 1.775, -9.133], [-1.682, 5.964, -9.044], [-5.72, 9.785, -8.986], [1.918, 5.803, -9.015], [-5.732, 5.926, -8.885], [-2.395, 9.584, -8.848], [-1.882, 3.872, -7.644], [1.944, 7.715, -7.56], [-1.884, 11.62, -7.538], [-5.858, 7.838, -7.556], [-5.722, 11.649, -7.537], [-2.039, 7.704, -7.425], [-0.036, 0.001, -6.152], [0.052, 3.865, -6.179], [-0.021, 7.755, -6.171], [0.078, 11.601, -6.126], [-3.929, 7.731, -6.113], [-3.853, 11.616, -6.126], [0.0, 1.935, -4.788], [0.0, 5.804, -4.788], [0.0, 9.673, -4.788], [-3.869, 5.804, -4.788], [-3.869, 9.673, -4.788], [-3.869, 13.542, -4.788], [-5.804, 5.804, -3.42], [-5.804, 9.673, -3.42], [1.935, 5.804, -3.42], [1.935, 9.673, -3.42], [-1.935, 5.804, -3.42], [-1.935, 9.673, -3.42], [-5.804, 7.738, -2.052], [-5.804, 11.608, -2.052], [1.935, 7.738, -2.052], [-1.935, 3.869, -2.052], [-1.935, 7.738, -2.052], [-1.935, 11.608, -2.052], [0.0, 11.608, -0.684], [-3.869, 7.738, -0.684], [-3.869, 11.608, -0.684], [0.0, 0.0, -0.684], [0.0, 3.869, -0.684], [0.0, 7.738, -0.684], [-3.869, 5.804, 0.684], [-3.869, 9.673, 0.684], [-3.869, 13.542, 0.684], [0.0, 1.935, 0.684], [0.0, 5.804, 0.684], [0.0, 9.673, 0.684], [1.935, 9.673, 2.052], [-1.935, 5.804, 2.052], [-1.935, 9.673, 2.052], [-1.935, 13.542, 2.052], [-5.804, 9.673, 2.052], [1.935, 5.804, 2.052], [-1.935, 3.869, 3.42], [-1.935, 7.738, 3.42], [-1.935, 11.608, 3.42], [-5.804, 7.738, 3.42], [-5.804, 11.608, 3.42], [1.935, 7.738, 3.42], [0.0, 0.0, 4.788], [0.0, 3.869, 4.788], [0.0, 7.738, 4.788], [-3.869, 3.869, 4.788], [-3.869, 7.738, 4.788], [-3.869, 11.608, 4.788], [-0.034, 1.93, 6.174], [-0.056, 5.808, 6.152], [-0.015, 9.688, 6.19], [-3.853, 5.799, 6.158], [-3.819, 9.656, 6.167], [-3.833, 13.55, 6.131], [1.93, 5.862, 7.401], [-5.786, 9.565, 7.453], [-5.776, 5.809, 7.522], [-1.97, 1.992, 7.582], [-1.965, 5.793, 7.6], [-1.918, 9.655, 7.621], [-5.757, 11.589, 8.617], [1.872, 7.747, 8.835], [-1.886, 11.663, 8.943], [-5.773, 7.699, 8.942], [-1.976, 7.703, 8.992], [-1.966, 3.895, 9.078], [-3.945, 11.731, 10.082], [0.221, 3.919, 10.106], [3.809, 7.739, 10.15], [0.003, 7.365, 10.294], [-3.881, 7.545, 10.472], [-3.989, 4.072, 10.568], [-3.988, 9.892, 11.499], [-4.769, 13.467, 11.543], [-0.089, 9.504, 11.571], [0.075, 1.957, 11.677], [0.745, 5.554, 11.71], [-3.874, 5.864, 12.213], [-5.927, 11.095, 12.266], [-1.557, 4.697, 12.301], [-3.854, 15.268, 12.516], [-2.093, 9.305, 12.558], [1.887, 9.428, 12.611], [-5.865, 6.375, 12.972], [-0.185, 10.96, 13.269], [-3.254, 11.915, 13.357], [0.133, 7.392, 13.321], [-2.45, 7.223, 13.399], [-5.005, 8.732, 13.559], [2.261, 5.719, 13.612], [0.099, 2.031, 13.824], [-2.097, 3.026, 14.291], [-3.867, 5.58, 14.964], [1.213, 3.895, 15.039], [-1.216, 4.819, 15.158], [-1.83, 9.552, 15.102], [-6.159, 6.652, 15.2], [3.085, 7.706, 15.114], [0.786, 8.87, 15.241], [-4.191, 10.517, 15.377], [-1.526, 7.113, 15.719], [0.827, 6.373, 15.785], [-4.348, 12.942, 15.876], [-6.281, 9.1, 15.938], [-2.156, 12.005, 15.953], [-4.064, 8.115, 15.974], [0.401, 11.053, 15.997], [-1.03, 2.451, 16.057], [-3.05, 10.095, 17.414], [-5.004, 6.224, 17.324], [1.786, 8.22, 17.356], [-0.089, 4.372, 17.317], [-0.519, 9.072, 17.311], [-2.426, 5.221, 17.273], [-3.4, 14.874, 17.33], [-5.356, 11.028, 17.395], [-2.275, 2.852, 18.127], [-0.336, 6.721, 17.916], [-5.16, 8.613, 18.084], [-3.261, 12.498, 18.07], [-0.852, 11.526, 18.222], [-2.726, 7.645, 18.17], [0.181, 1.864, 18.227], [2.09, 5.766, 18.165], [0.605, 8.601, 19.688], [-1.258, 4.822, 19.638], [-6.154, 6.684, 19.69], [-4.197, 10.562, 19.719], [-1.793, 9.59, 19.853], [-3.722, 5.733, 19.732], [3.019, 7.668, 19.811], [1.162, 3.825, 19.775], [0.352, 11.085, 20.492], [-1.601, 7.232, 20.569], [-6.421, 9.158, 20.492], [-4.494, 13.031, 20.601], [-1.037, 2.331, 20.479], [0.979, 6.183, 20.586], [-3.883, 8.089, 20.557], [-2.011, 11.985, 20.548]]}, "structure_relaxed_in_r2scan": {"lattice_angstrom": [[3.869, 7.738, 0.0], [-7.738, 7.738, 0.0], [-0.323, 4.034, 36.61]], "species": ["Ni", "Ni", "Ni", "Ni", "Ni", "Ni", "Ni", "Ni", "Ni", "Ni", "Ni", "Ni", "Zr", "Zr", "Zr", "Zr", "Ni", "Ni", "Zr", "Zr", "Zr", "Zr", "Ni", "Ni", "Ni", "Ni", "Ni", "Ni", "P", "Ni", "P", "Ni", "P", "P", "P", "P", "Zr", "Ni", "Al", "Al", "Al", "Al", "Al", "Al", "P", "P", "P", "P", "P", "P", "Al", "Al", "Al", "Al", "Al", "Al", "P", "P", "P", "P", "P", "P", "Al", "Al", "Al", "Al", "Al", "Al", "P", "P", "P", "P", "P", "P", "Al", "Al", "Al", "Al", "Al", "Al", "P", "P", "P", "P", "P", "P", "Al", "Al", "Al", "Al", "Al", "Al", "P", "P", "P", "P", "P", "P", "Al", "Al", "Al", "Al", "Al", "Al", "P", "P", "P", "P", "P", "P", "Al", "Al", "Al", "Al", "Al", "Al", "P", "P", "P", "P", "P", "P", "Al", "Al", "Al", "Al", "Al", "Al", "P", "P", "P", "P", "Ni", "Ni", "Ni", "Zr", "Ni", "Ni", "Ni", "P", "Ni", "Zr", "Zr", "P", "Zr", "Ni", "Ni", "P", "Zr", "Zr", "Ni", "Zr", "Ni", "Zr", "Ni", "Ni", "Ni", "Ni", "Ni", "Ni", "Ni", "Ni", "Ni", "Ni", "Ni", "Ni", "Ni", "Ni", "Ni", "Ni", "Ni", "Ni", "Ni", "Ni", "Ni", "Ni", "Zr", "Zr", "Zr", "Zr", "Zr", "Zr", "Zr", "Zr", "Ni", "Ni", "Ni", "Ni", "Ni", "Ni", "Ni", "Ni", "Ni", "Ni", "Ni", "Ni"], "cartesian_positions_angstrom": [[1.601, 9.005, -14.781], [-7.382, 7.923, -14.785], [-3.319, 10.946, -14.71], [-0.622, 9.83, -14.725], [-2.624, 6.047, -14.632], [-0.286, 5.115, -14.639], [-5.126, 7.053, -14.652], [-5.547, 11.84, -14.622], [-3.402, 13.335, -14.156], [-0.484, 7.536, -14.067], [-2.402, 3.625, -13.935], [-5.317, 9.463, -13.922], [-1.092, 12.172, -13.807], [1.96, 6.612, -13.785], [-0.04, 2.538, -13.754], [-2.868, 8.624, -13.62], [-3.957, 6.525, -12.528], [1.012, 4.509, -12.395], [-1.378, 5.731, -12.373], [0.67, 9.292, -12.3], [-4.125, 11.738, -12.246], [-6.456, 7.35, -12.376], [-3.465, 4.227, -11.783], [-6.022, 9.792, -11.383], [-1.849, 10.298, -11.252], [-1.313, 3.255, -11.322], [2.378, 7.023, -11.212], [-1.767, 12.765, -11.141], [-0.528, 1.243, -11.328], [-2.402, 7.851, -10.838], [-3.915, 9.54, -10.702], [0.065, 6.804, -10.459], [0.226, 4.586, -10.384], [-3.711, 6.067, -10.421], [-3.721, 13.567, -10.317], [-0.413, 8.857, -10.007], [0.006, 11.314, -9.464], [-7.281, 8.09, -9.595], [-1.601, 1.787, -9.144], [-1.695, 5.945, -9.045], [-5.734, 9.792, -9.001], [1.905, 5.809, -9.024], [-5.74, 5.914, -8.877], [-2.37, 9.583, -8.825], [-1.874, 3.868, -7.635], [1.913, 7.729, -7.56], [-1.877, 11.625, -7.518], [-5.87, 7.831, -7.557], [-5.719, 11.652, -7.552], [-2.048, 7.694, -7.42], [-0.058, -0.0, -6.16], [0.057, 3.862, -6.186], [-0.028, 7.755, -6.172], [0.092, 11.603, -6.13], [-3.946, 7.728, -6.12], [-3.858, 11.615, -6.13], [0.0, 1.935, -4.788], [0.0, 5.804, -4.788], [0.0, 9.673, -4.788], [-3.869, 5.804, -4.788], [-3.869, 9.673, -4.788], [-3.869, 13.542, -4.788], [-5.804, 5.804, -3.42], [-5.804, 9.673, -3.42], [1.935, 5.804, -3.42], [1.935, 9.673, -3.42], [-1.935, 5.804, -3.42], [-1.935, 9.673, -3.42], [-5.804, 7.738, -2.052], [-5.804, 11.608, -2.052], [1.935, 7.738, -2.052], [-1.935, 3.869, -2.052], [-1.935, 7.738, -2.052], [-1.935, 11.608, -2.052], [0.0, 11.608, -0.684], [-3.869, 7.738, -0.684], [-3.869, 11.608, -0.684], [0.0, 0.0, -0.684], [0.0, 3.869, -0.684], [0.0, 7.738, -0.684], [-3.869, 5.804, 0.684], [-3.869, 9.673, 0.684], [-3.869, 13.542, 0.684], [0.0, 1.935, 0.684], [0.0, 5.804, 0.684], [0.0, 9.673, 0.684], [1.935, 9.673, 2.052], [-1.935, 5.804, 2.052], [-1.935, 9.673, 2.052], [-1.935, 13.542, 2.052], [-5.804, 9.673, 2.052], [1.935, 5.804, 2.052], [-1.935, 3.869, 3.42], [-1.935, 7.738, 3.42], [-1.935, 11.608, 3.42], [-5.804, 7.738, 3.42], [-5.804, 11.608, 3.42], [1.935, 7.738, 3.42], [0.0, 0.0, 4.788], [0.0, 3.869, 4.788], [0.0, 7.738, 4.788], [-3.869, 3.869, 4.788], [-3.869, 7.738, 4.788], [-3.869, 11.608, 4.788], [-0.038, 1.931, 6.166], [-0.056, 5.806, 6.149], [-0.012, 9.686, 6.178], [-3.853, 5.797, 6.156], [-3.819, 9.657, 6.157], [-3.832, 13.549, 6.131], [1.931, 5.857, 7.409], [-5.789, 9.569, 7.448], [-5.777, 5.808, 7.529], [-1.972, 1.991, 7.587], [-1.964, 5.789, 7.606], [-1.915, 9.652, 7.616], [-5.747, 11.584, 8.62], [1.861, 7.743, 8.833], [-1.868, 11.657, 8.941], [-5.788, 7.708, 8.937], [-1.987, 7.7, 8.983], [-1.961, 3.888, 9.081], [-3.919, 11.708, 10.078], [0.218, 3.913, 10.101], [3.794, 7.726, 10.15], [-0.014, 7.358, 10.285], [-3.9, 7.534, 10.464], [-3.982, 4.051, 10.579], [-3.995, 9.884, 11.506], [-4.734, 13.437, 11.529], [-0.07, 9.503, 11.556], [0.047, 1.939, 11.68], [0.741, 5.57, 11.697], [-3.925, 5.867, 12.203], [-5.991, 11.099, 12.225], [-1.553, 4.788, 12.323], [-3.886, 15.293, 12.522], [-2.09, 9.264, 12.53], [1.908, 9.515, 12.654], [-5.904, 6.381, 12.979], [-0.205, 10.956, 13.261], [-3.257, 11.907, 13.349], [0.13, 7.442, 13.308], [-2.45, 7.201, 13.383], [-4.982, 8.724, 13.574], [2.256, 5.742, 13.577], [0.138, 2.021, 13.827], [-2.141, 3.116, 14.297], [-3.844, 5.587, 14.985], [1.269, 3.896, 15.052], [-1.182, 4.818, 15.198], [-1.842, 9.54, 15.092], [-6.146, 6.657, 15.194], [3.079, 7.698, 15.114], [0.795, 8.895, 15.228], [-4.18, 10.516, 15.395], [-1.551, 7.096, 15.706], [0.821, 6.388, 15.777], [-4.325, 12.942, 15.874], [-6.276, 9.101, 15.939], [-2.154, 12.004, 15.953], [-4.062, 8.125, 15.984], [0.381, 11.045, 16.025], [-1.036, 2.458, 16.028], [-3.032, 10.099, 17.426], [-4.989, 6.23, 17.324], [1.799, 8.234, 17.352], [-0.08, 4.366, 17.324], [-0.518, 9.073, 17.312], [-2.435, 5.213, 17.287], [-3.395, 14.87, 17.329], [-5.354, 11.015, 17.408], [-2.271, 2.847, 18.112], [-0.336, 6.714, 17.925], [-5.157, 8.607, 18.097], [-3.26, 12.504, 18.086], [-0.852, 11.532, 18.227], [-2.718, 7.651, 18.169], [0.178, 1.862, 18.21], [2.091, 5.766, 18.146], [0.61, 8.619, 19.676], [-1.266, 4.804, 19.626], [-6.152, 6.686, 19.687], [-4.194, 10.554, 19.716], [-1.791, 9.592, 19.845], [-3.717, 5.737, 19.719], [3.013, 7.666, 19.782], [1.168, 3.814, 19.75], [0.35, 11.094, 20.501], [-1.585, 7.234, 20.554], [-6.415, 9.152, 20.473], [-4.491, 13.031, 20.576], [-1.052, 2.321, 20.463], [0.959, 6.174, 20.543], [-3.884, 8.082, 20.553], [-2.023, 11.984, 20.548]]}}, {"contact_face": "(11-20)", "contact_strains_percent": [1.4, -5.2], "area_angstrom2": 74.9, "formula": "Al40Ni56P46Zr22", "electron_barrier_eV": 0.42, "hole_barrier_eV": 1.84, "interface_energy_J_per_m2": 0.81, "rough_electron_barriers_at_the_semiconductors_upper_and_lower_faces_from_the_field_in_its_middle_eV": [0.57, 0.27], "depth_of_the_deepest_atom_whose_bonding_differs_from_the_bulks_angstrom": 4.1, "k_mesh": [4, 4, 1], "largest_force_eV_per_angstrom": 0.111, "relaxation_settled": true, "thickest_mixed_layer_angstrom": 3.8, "contact_atoms": 78, "contact_atoms_over_3.6_angstrom_from_the_semiconductors": 40, "structure_from_the_learned_potential": {"lattice_angstrom": [[3.869, 7.738, 0.0], [-7.738, 3.869, 0.0], [-2.059, 3.859, 36.64]], "species": ["Ni", "Ni", "Ni", "Ni", "Ni", "Ni", "Ni", "P", "Ni", "Zr", "Ni", "Ni", "Zr", "Zr", "Ni", "Zr", "Ni", "Ni", "P", "Zr", "Ni", "P", "P", "P", "Ni", "Ni", "Zr", "Al", "Al", "Al", "Al", "Al", "P", "P", "P", "P", "P", "Al", "Al", "Al", "Al", "Al", "P", "P", "P", "P", "P", "Al", "Al", "Al", "Al", "Al", "P", "P", "P", "P", "P", "Al", "Al", "Al", "Al", "Al", "P", "P", "P", "P", "P", "Al", "Al", "Al", "Al", "Al", "P", "P", "P", "P", "P", "Al", "Al", "Al", "Al", "Al", "P", "P", "P", "P", "P", "Al", "Al", "Al", "Al", "Al", "P", "P", "P", "P", "P", "Al", "Al", "Al", "Al", "Al", "P", "P", "P", "P", "P", "P", "Zr", "Zr", "Ni", "Ni", "Ni", "Ni", "Zr", "Zr", "Ni", "Ni", "Ni", "Ni", "Ni", "Ni", "Ni", "Ni", "Ni", "Ni", "Zr", "Zr", "Zr", "Zr", "Ni", "Ni", "Ni", "Ni", "Ni", "Ni", "Ni", "Ni", "Ni", "Ni", "Ni", "Ni", "Ni", "Ni", "Zr", "Zr", "Zr", "Zr", "Ni", "Ni", "Ni", "Ni", "Ni", "Ni", "Ni", "Ni", "Ni", "Ni", "Ni", "Ni", "Zr", "Zr", "Zr", "Zr"], "cartesian_positions_angstrom": [[-0.015, 1.308, -13.947], [-5.6, 6.386, -13.914], [-3.647, 10.374, -13.978], [1.981, 5.15, -13.833], [-1.609, 4.556, -13.547], [-1.873, 7.07, -13.546], [0.222, 8.465, -13.532], [-3.861, 2.963, -13.099], [-3.73, 5.078, -12.554], [-3.955, 7.757, -12.469], [-1.851, 9.647, -12.504], [0.094, 6.174, -12.472], [2.373, 7.507, -12.462], [0.354, 3.558, -12.329], [-2.042, 2.296, -12.129], [-6.161, 4.431, -12.05], [-2.064, 6.011, -11.116], [2.099, 5.354, -11.014], [-3.378, 9.868, -10.834], [-0.57, 8.171, -11.006], [-3.923, 3.198, -10.753], [-0.196, 1.805, -10.359], [-4.072, 5.468, -10.336], [-0.034, 5.438, -10.341], [-1.387, 3.682, -10.076], [2.98, 7.495, -9.839], [-3.843, 7.857, -9.3], [-1.584, 10.068, -9.075], [-6.026, 5.72, -8.931], [-2.485, 1.818, -9.233], [-1.876, 5.772, -8.772], [1.589, 5.823, -8.707], [-1.895, 7.871, -7.571], [1.934, 7.838, -7.57], [-5.805, 7.677, -7.5], [-1.928, 3.751, -7.618], [-5.836, 3.932, -7.423], [0.02, 7.75, -6.15], [-3.835, 3.875, -6.175], [-3.838, 7.736, -6.106], [-0.04, 0.003, -6.125], [-0.064, 3.847, -6.153], [0.0, 9.673, -4.788], [-3.869, 5.804, -4.788], [-3.869, 9.673, -4.788], [0.0, 1.935, -4.788], [0.0, 5.804, -4.788], [1.935, 5.804, -3.42], [-1.935, 1.935, -3.42], [-1.935, 5.804, -3.42], [-1.935, 9.673, -3.42], [-5.804, 5.804, -3.42], [1.935, 7.738, -2.052], [-1.935, 3.869, -2.052], [-1.935, 7.738, -2.052], [-5.804, 3.869, -2.052], [1.935, 3.869, -2.052], [-3.869, 7.738, -0.684], [0.0, 0.0, -0.684], [0.0, 3.869, -0.684], [0.0, 7.738, -0.684], [-3.869, 3.869, -0.684], [-3.869, 9.673, 0.684], [0.0, 1.935, 0.684], [0.0, 5.804, 0.684], [-3.869, 1.935, 0.684], [-3.869, 5.804, 0.684], [-1.935, 5.804, 2.052], [-1.935, 9.673, 2.052], [-5.804, 5.804, 2.052], [1.935, 5.804, 2.052], [-1.935, 1.935, 2.052], [-1.935, 7.738, 3.42], [-5.804, 3.869, 3.42], [1.935, 3.869, 3.42], [1.935, 7.738, 3.42], [-1.935, 3.869, 3.42], [0.0, 3.869, 4.788], [0.0, 7.738, 4.788], [-3.869, 3.869, 4.788], [-3.869, 7.738, 4.788], [0.0, 0.0, 4.788], [0.0, 5.797, 6.174], [-3.872, 1.941, 6.174], [-3.88, 5.809, 6.158], [-3.871, 9.673, 6.163], [0.013, 1.93, 6.159], [-1.954, 5.798, 7.515], [-1.915, 1.939, 7.512], [1.946, 5.798, 7.531], [-1.949, 9.679, 7.53], [-5.802, 5.802, 7.533], [-1.935, 3.866, 8.892], [1.925, 7.741, 8.901], [-1.925, 7.738, 8.9], [-5.799, 7.737, 8.927], [-5.81, 3.868, 8.929], [-3.856, 7.496, 10.237], [-0.014, 0.246, 10.238], [0.001, 4.092, 10.268], [-3.872, 3.641, 10.27], [0.0, 7.739, 10.282], [-3.474, 5.581, 11.536], [-0.401, 2.158, 11.541], [0.32, 5.957, 11.829], [-0.322, 9.516, 11.835], [-3.93, 8.48, 12.402], [-3.805, 10.864, 12.402], [-1.799, 6.98, 13.202], [1.801, 8.495, 13.206], [-6.956, 5.188, 13.217], [-4.648, 6.42, 13.219], [2.099, 5.709, 13.236], [-2.1, 9.768, 13.238], [-3.698, 3.818, 13.447], [-0.173, 3.919, 13.453], [-3.994, 10.973, 14.613], [-3.748, 8.373, 14.616], [-0.199, 9.001, 14.746], [0.194, 6.483, 14.749], [-6.029, 7.131, 14.869], [-5.58, 4.472, 14.87], [-1.953, 5.108, 14.963], [-1.918, 2.634, 14.966], [-1.685, 7.369, 15.985], [1.68, 8.11, 15.985], [-4.02, 6.155, 16.083], [0.148, 1.576, 16.08], [2.129, 5.509, 16.101], [-2.133, 9.971, 16.109], [-3.676, 3.534, 16.161], [-0.197, 4.201, 16.159], [0.122, 6.475, 17.275], [-1.808, 2.582, 17.398], [-2.07, 5.153, 17.398], [-0.127, 8.999, 17.273], [-5.941, 7.077, 17.524], [-4.007, 10.955, 17.554], [-3.734, 8.386, 17.54], [-5.674, 4.532, 17.553], [2.161, 5.452, 18.784], [0.208, 1.577, 18.781], [-4.077, 6.156, 18.788], [-2.168, 10.026, 18.799], [-1.718, 7.419, 18.794], [-3.705, 3.513, 18.818], [-0.184, 4.222, 18.826], [1.717, 8.057, 18.795], [-3.734, 8.389, 20.01], [-5.672, 4.549, 20.03], [-5.929, 7.074, 19.961], [-4.013, 10.94, 20.037], [-2.1, 5.176, 20.245], [-0.118, 8.998, 20.338], [0.13, 6.457, 20.298], [-1.817, 2.583, 20.244], [-1.726, 7.409, 21.552], [-3.682, 3.558, 21.5], [-0.254, 4.205, 21.514], [1.744, 8.044, 21.544], [2.133, 5.389, 21.496], [0.205, 1.603, 21.464], [-4.105, 6.206, 21.563], [-2.126, 10.013, 21.51]]}, "structure_relaxed_in_r2scan": {"lattice_angstrom": [[3.869, 7.738, 0.0], [-7.738, 3.869, 0.0], [-2.022, 3.842, 36.636]], "species": ["Ni", "Ni", "Ni", "Ni", "Ni", "Ni", "Ni", "P", "Ni", "Zr", "Ni", "Ni", "Zr", "Zr", "Ni", "Zr", "Ni", "Ni", "P", "Zr", "Ni", "P", "P", "P", "Ni", "Ni", "Zr", "Al", "Al", "Al", "Al", "Al", "P", "P", "P", "P", "P", "Al", "Al", "Al", "Al", "Al", "P", "P", "P", "P", "P", "Al", "Al", "Al", "Al", "Al", "P", "P", "P", "P", "P", "Al", "Al", "Al", "Al", "Al", "P", "P", "P", "P", "P", "Al", "Al", "Al", "Al", "Al", "P", "P", "P", "P", "P", "Al", "Al", "Al", "Al", "Al", "P", "P", "P", "P", "P", "Al", "Al", "Al", "Al", "Al", "P", "P", "P", "P", "P", "Al", "Al", "Al", "Al", "Al", "P", "P", "P", "P", "P", "P", "Zr", "Zr", "Ni", "Ni", "Ni", "Ni", "Zr", "Zr", "Ni", "Ni", "Ni", "Ni", "Ni", "Ni", "Ni", "Ni", "Ni", "Ni", "Zr", "Zr", "Zr", "Zr", "Ni", "Ni", "Ni", "Ni", "Ni", "Ni", "Ni", "Ni", "Ni", "Ni", "Ni", "Ni", "Ni", "Ni", "Zr", "Zr", "Zr", "Zr", "Ni", "Ni", "Ni", "Ni", "Ni", "Ni", "Ni", "Ni", "Ni", "Ni", "Ni", "Ni", "Zr", "Zr", "Zr", "Zr"], "cartesian_positions_angstrom": [[-0.057, 1.331, -13.931], [-5.631, 6.411, -13.932], [-3.677, 10.389, -13.953], [1.947, 5.161, -13.846], [-1.631, 4.575, -13.573], [-1.925, 7.08, -13.593], [0.2, 8.455, -13.538], [-3.871, 2.979, -13.105], [-3.755, 5.134, -12.593], [-3.965, 7.776, -12.492], [-1.847, 9.664, -12.484], [0.046, 6.192, -12.473], [2.331, 7.51, -12.41], [0.341, 3.57, -12.338], [-2.057, 2.304, -12.09], [-6.167, 4.433, -12.085], [-2.056, 5.936, -11.118], [2.082, 5.335, -10.984], [-3.348, 9.804, -10.848], [-0.666, 8.147, -10.978], [-3.961, 3.212, -10.742], [-0.14, 1.767, -10.375], [-4.08, 5.476, -10.365], [-0.046, 5.403, -10.351], [-1.322, 3.624, -10.0], [3.098, 7.429, -9.847], [-3.879, 7.83, -9.322], [-1.622, 10.082, -9.066], [-6.015, 5.735, -8.916], [-2.466, 1.707, -9.357], [-1.907, 5.756, -8.774], [1.565, 5.853, -8.72], [-1.885, 7.86, -7.576], [1.941, 7.845, -7.564], [-5.801, 7.713, -7.478], [-1.908, 3.724, -7.644], [-5.829, 3.943, -7.414], [0.032, 7.749, -6.156], [-3.806, 3.87, -6.199], [-3.819, 7.739, -6.112], [-0.041, 0.006, -6.132], [-0.076, 3.852, -6.166], [0.0, 9.673, -4.788], [-3.869, 5.804, -4.788], [-3.869, 9.673, -4.788], [0.0, 1.935, -4.788], [0.0, 5.804, -4.788], [1.935, 5.804, -3.42], [-1.935, 1.935, -3.42], [-1.935, 5.804, -3.42], [-1.935, 9.673, -3.42], [-5.804, 5.804, -3.42], [1.935, 7.738, -2.052], [-1.935, 3.869, -2.052], [-1.935, 7.738, -2.052], [-5.804, 3.869, -2.052], [1.935, 3.869, -2.052], [-3.869, 7.738, -0.684], [0.0, 0.0, -0.684], [0.0, 3.869, -0.684], [0.0, 7.738, -0.684], [-3.869, 3.869, -0.684], [-3.869, 9.673, 0.684], [0.0, 1.935, 0.684], [0.0, 5.804, 0.684], [-3.869, 1.935, 0.684], [-3.869, 5.804, 0.684], [-1.935, 5.804, 2.052], [-1.935, 9.673, 2.052], [-5.804, 5.804, 2.052], [1.935, 5.804, 2.052], [-1.935, 1.935, 2.052], [-1.935, 7.738, 3.42], [-5.804, 3.869, 3.42], [1.935, 3.869, 3.42], [1.935, 7.738, 3.42], [-1.935, 3.869, 3.42], [0.0, 3.869, 4.788], [0.0, 7.738, 4.788], [-3.869, 3.869, 4.788], [-3.869, 7.738, 4.788], [0.0, 0.0, 4.788], [0.0, 5.797, 6.162], [-3.87, 1.941, 6.162], [-3.887, 5.808, 6.153], [-3.87, 9.673, 6.15], [0.018, 1.931, 6.153], [-1.956, 5.799, 7.514], [-1.913, 1.938, 7.513], [1.945, 5.798, 7.53], [-1.946, 9.678, 7.53], [-5.804, 5.803, 7.553], [-1.934, 3.868, 8.879], [1.918, 7.741, 8.882], [-1.92, 7.736, 8.883], [-5.782, 7.748, 8.927], [-5.826, 3.859, 8.926], [-3.832, 7.51, 10.258], [-0.039, 0.225, 10.255], [0.004, 4.084, 10.26], [-3.874, 3.652, 10.258], [-0.001, 7.738, 10.289], [-3.474, 5.586, 11.525], [-0.388, 2.149, 11.526], [0.318, 5.938, 11.81], [-0.318, 9.538, 11.809], [-3.882, 8.47, 12.428], [-3.857, 10.874, 12.423], [-1.79, 6.961, 13.203], [1.791, 8.516, 13.203], [-6.94, 5.199, 13.204], [-4.66, 6.402, 13.205], [2.092, 5.655, 13.236], [-2.092, 9.824, 13.237], [-3.698, 3.84, 13.452], [-0.176, 3.896, 13.453], [-4.011, 10.973, 14.637], [-3.725, 8.368, 14.641], [-0.205, 8.994, 14.768], [0.202, 6.48, 14.767], [-6.016, 7.161, 14.842], [-5.593, 4.442, 14.853], [-1.95, 5.096, 14.969], [-1.923, 2.641, 14.97], [-1.694, 7.356, 15.98], [1.694, 8.116, 15.976], [-4.034, 6.137, 16.07], [0.162, 1.596, 16.066], [2.14, 5.502, 16.12], [-2.144, 9.972, 16.128], [-3.678, 3.529, 16.168], [-0.194, 4.205, 16.162], [0.122, 6.479, 17.296], [-1.81, 2.581, 17.398], [-2.067, 5.151, 17.396], [-0.125, 8.991, 17.286], [-5.936, 7.082, 17.522], [-4.014, 10.964, 17.563], [-3.725, 8.375, 17.547], [-5.675, 4.522, 17.555], [2.166, 5.448, 18.792], [0.212, 1.572, 18.79], [-4.078, 6.15, 18.796], [-2.174, 10.026, 18.811], [-1.725, 7.406, 18.794], [-3.701, 3.52, 18.823], [-0.194, 4.205, 18.828], [1.725, 8.071, 18.793], [-3.722, 8.381, 20.025], [-5.672, 4.537, 20.033], [-5.925, 7.063, 19.948], [-4.024, 10.945, 20.062], [-2.119, 5.177, 20.257], [-0.121, 9.005, 20.321], [0.133, 6.46, 20.264], [-1.828, 2.584, 20.255], [-1.728, 7.4, 21.542], [-3.688, 3.559, 21.53], [-0.272, 4.217, 21.491], [1.754, 8.042, 21.517], [2.122, 5.378, 21.477], [0.213, 1.623, 21.469], [-4.129, 6.2, 21.576], [-2.128, 10.016, 21.505]]}}], "notes_on_the_results": {"notes": ["in cells 1, 2, 3 and 4 the two interfaces together are rich in the semiconductor's anions, as the search could choose among a face's endings and add atoms; a real contact with fewer to draw on could have another barrier", "in all of its cells the two crystals have mixed, so the interface isn't abrupt: the barrier there is that of the mixed layer found, and not of the contact's own crystal and face, and the interface energy includes the heat of that reaction, as far as this thin cell and short search let it go", "the search could add or remove atoms at the chemical potentials given, as if from a reservoir, and the interface energy includes what that gained; had the two crystals been their only source, with pure elements left over, the same cells would give 1.50 J/m², or less if those elements reacted in turn"]}, "run_times": ["structure search with the learned potential PET-MAD, 4 runs (164 to 196 atoms): 891 to 1,384 s each on 16 vCPUs (AMD EPYC).", "r²SCAN relaxation in our DFT code, 4 runs (164 to 196 atoms): 299 to 373 s each on 16 vCPUs (Intel Xeon).", "r²SCAN single point in our DFT code (166 atoms): 1,354 s on 16 vCPUs (Intel Xeon).", "r²SCAN single point in our DFT code, 2 runs (164 to 188 atoms): 286 to 287 s each on 16 vCPUs (AMD EPYC, Intel Xeon).", "r²SCAN single point in our DFT code (196 atoms): 193 s on 60 vCPUs (AMD EPYC)."]}